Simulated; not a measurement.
{"formula": "ScGe", "space_group": "Cmcm", "property": "electron–phonon coupling and superconductivity", "method": {"name": "Harmonic phonons and their coupling to the electrons by linear response in r²SCAN, without spin–orbit coupling, and then the isotropic Eliashberg equations, with an assumed μ* of 0.13, the conventional value (arXiv:cond-mat/9604124), which we take at the phonons' root mean square energy", "program": "dft", "known_error": "In our tests on 39 superconductors it gave 0.3 to 5.5 times the measured transition temperature, and typically 1.3 times, on 20 its λ was typically 1.5 times the value inferred from experiment, and a few metals that hardly superconduct, or don't, got transitions of up to 12 K."}, "notes": ["The mesh of phonons stands for a supercell 11 Å wide. The electrons' smearing of 0.4 eV, with which the phonons were calculated, can hide a weak charge-density wave.", "A transition temperature of zero means that none was found down to 0.1 K."], "caution": "Some of these results are doubtful; see the notes after them.", "values": {"electron_phonon_coupling_lambda": 0.27, "lambda_by_the_element_that_moves": {"Sc": 0.13, "Ge": 0.15}, "three_lowest_branches_share_of_lambda_percent": 35, "most_strongly_coupled_share_of_the_zone_that_gives_half_of_lambda_percent": 38, "superconducting_temperature_K": 0.0, "superconducting_temperature_at_other_mu_star_K": {"0.10": 0, "0.16": 0}, "superconducting_temperature_anisotropic_K": 0.0, "sommerfeld_coefficient_with_phonon_enhancement_mJ_per_K2_per_mol_of_formula_units": 2.8, "states_of_both_spins_at_fermi_level_per_eV_per_atom": 0.47, "plasma_energy_eV": 4.0, "root_mean_square_fermi_speed_1e6_m_per_s": 0.5, "coupling_weighted_logarithmic_mean_phonon_energy_meV": 20, "coupling_weighted_root_mean_square_phonon_energy_meV": 23, "lambda_times_mean_square_phonon_energy_meV2": 140, "phonon_energy_below_which_half_of_lambda_lies_meV": 22, "highest_phonon_energy_meV": 34}, "structure": {"cell": {"a": 4.013, "b": 10.085, "c": 3.768}, "sites": [["Sc", "4c", 0, 0.1364, 0.25], ["Ge", "4c", 0, 0.4102, 0.25]], "relaxed_in": "r²SCAN", "starting_structure": "a calculated one from the Materials Project"}, "ground_state": {"method": "r²SCAN", "program": "dft", "energy_above_hull_meV_per_atom": 0, "magnetic_order": "none"}, "notes_on_the_results": {"notes": ["With an eighth of the points on the mesh for the Fermi surface, λ comes out 3% higher. The full mesh's density of states is within 3% of the converged one. The phonons' own mesh wasn't refined. The phonons were calculated directly at none of the wavevectors that would double the primitive cell, so an instability there could be missed."]}, "run_times": {"this_property": ["r²SCAN single point (4 atoms, 120 k-points): 5 s on 4 vCPUs (AMD EPYC).", "r²SCAN relaxation (4 atoms, 480 k-points, 4 steps): 9 s on 4 vCPUs (Intel Xeon).", "r²SCAN relaxation (4 atoms, 2,880 k-points, 3 steps): 10 s on 16 vCPUs (AMD EPYC).", "r²SCAN DFPT electron–phonon coupling with its ground state, Boltzmann resistivity and Eliashberg equations (4 atoms, 9×9×9 k-mesh, 3×3×3 q-mesh, 22×22×22 fine k- and q-mesh): 30 min on 60 vCPUs (Intel Xeon).", "Together these used 30 vCPU-hours."]}}